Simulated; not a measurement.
{"formula": "MgHg3Te4", "space_group": "Pmn2_1", "property": "infrared spectrum", "method": {"name": "r²SCAN+rVV10, from the harmonic vibrations at Γ and the Born charges, with the response to a field in r²SCAN", "program": "dft", "known_error": "In our tests of r²SCAN on 200 measured infrared and Raman lines of 41 crystals, half of the frequencies were within 1.6% and nine in ten within 7%, soft ones worst, but no intensity was compared with a measurement."}, "notes": ["By symmetry, the optical modes are 10A2, seen in Raman spectra alone; and 13A1 + 9B1 + 13B2, seen in both Raman and infrared spectra.", "Only a few kinds of bond are examined in naming a mode's motion, so it may also stretch others.", "The lines are at their harmonic, transverse frequencies. Stability away from Γ wasn't calculated. Intensities are areas, averaged over directions and for a mole of the formula as it's written. A relative one has the largest as 100, and is null where symmetry forbids the line. Brackets give the direction of the field that is absorbed. Only the main shares of the kinetic energy are given.", "The remaining notes are on the crystal's structure and ground state.", "The ground state's band edges weren't searched for again with spin–orbit coupling, so its gap with that may be too wide. The ground state's two gaps alone don't show whether spin–orbit coupling has inverted the bands.", "With spin–orbit coupling a gap in r²SCAN+rVV10 is usually too narrow, unless the bands are inverted, so it needn't be nearer the real one than the gap without."], "caution": "Some of these results are doubtful; see the notes after them.", "structure": {"cell": {"a": 9.175, "b": 7.948, "c": 7.549}, "sites": [["Mg", "2a", 0, 0.1667, 0], ["Hg", "2a", 0, 0.834, 0.5015], ["Hg", "4b", 0.2501, 0.6662, 0.0017], ["Te", "2a", 0, 0.1676, 0.3693], ["Te", "2a", 0, 0.8371, 0.8761], ["Te", "4b", 0.2475, 0.3315, 0.8764]], "relaxed_in": "r²SCAN+rVV10", "starting_structure": "a calculated one from the Alexandria database"}, "values": {"infrared_active_lines": 35, "strongest_line_cm-1": 245, "its_intensity_km_per_mol": 208, "total_intensity_km_per_mol": 1347, "highest_polar_longitudinal_frequency_cm-1": 259, "lines": [{"frequency_cm-1": 16, "symmetry": "B1 (∥ a)", "relative_intensity": 0, "raman_active": true, "kinetic_energy": "Hg 74%, Te 25%"}, {"frequency_cm-1": 16, "symmetry": "A2", "relative_intensity": null, "raman_active": true, "kinetic_energy": "Hg 72%, Te 28%"}, {"frequency_cm-1": 17, "symmetry": "A1 (∥ c)", "relative_intensity": 0, "raman_active": true, "kinetic_energy": "Hg 70%, Te 29%"}, {"frequency_cm-1": 18, "symmetry": "A2", "relative_intensity": null, "raman_active": true, "kinetic_energy": "Hg 74%, Te 26%"}, {"frequency_cm-1": 24, "symmetry": "B1 (∥ a)", "relative_intensity": 0, "raman_active": true, "kinetic_energy": "Hg 79%, Te 21%"}, {"frequency_cm-1": 25, "symmetry": "A1 (∥ c)", "relative_intensity": 0, "raman_active": true, "kinetic_energy": "Hg 80%, Te 20%"}, {"frequency_cm-1": 26, "symmetry": "A2", "relative_intensity": null, "raman_active": true, "kinetic_energy": "Hg 77%, Te 23%"}, {"frequency_cm-1": 27, "symmetry": "B2 (∥ b)", "relative_intensity": 0, "raman_active": true, "kinetic_energy": "Hg 78%, Te 22%"}, {"frequency_cm-1": 29, "symmetry": "A2", "relative_intensity": null, "raman_active": true, "kinetic_energy": "Hg 54%, Te 40%"}, {"frequency_cm-1": 33, "symmetry": "B2 (∥ b)", "relative_intensity": 5, "raman_active": true, "kinetic_energy": "Hg 65%, Te 30%"}, {"frequency_cm-1": 36, "symmetry": "B1 (∥ a)", "relative_intensity": 4, "raman_active": true, "kinetic_energy": "Hg 60%, Te 36%"}, {"frequency_cm-1": 39, "symmetry": "A1 (∥ c)", "relative_intensity": 6, "raman_active": true, "kinetic_energy": "Hg 58%, Te 36%"}, {"frequency_cm-1": 41, "symmetry": "A1 (∥ c)", "relative_intensity": 2, "raman_active": true, "kinetic_energy": "Hg 51%, Te 42%"}, {"frequency_cm-1": 43, "symmetry": "B2 (∥ b)", "relative_intensity": 0, "raman_active": true, "kinetic_energy": "Hg 53%, Te 41%"}, {"frequency_cm-1": 71, "symmetry": "B2 (∥ b)", "relative_intensity": 0, "raman_active": true, "kinetic_energy": "Hg 80%, Te 19%"}, {"frequency_cm-1": 87, "symmetry": "A2", "relative_intensity": null, "raman_active": true, "kinetic_energy": "Te 63%, Hg 31%"}, {"frequency_cm-1": 89, "symmetry": "B2 (∥ b)", "relative_intensity": 26, "raman_active": true, "kinetic_energy": "Te 55%, Hg 41%"}, {"frequency_cm-1": 96, "symmetry": "A1 (∥ c)", "relative_intensity": 48, "raman_active": true, "kinetic_energy": "Hg 63%, Te 34%", "motion": "stretches Hg–Te"}, {"frequency_cm-1": 97, "symmetry": "B1 (∥ a)", "relative_intensity": 43, "raman_active": true, "kinetic_energy": "Hg 64%, Te 32%", "motion": "stretches Hg–Te"}, {"frequency_cm-1": 99, "symmetry": "B2 (∥ b)", "relative_intensity": 0, "raman_active": true, "kinetic_energy": "Te 57%, Hg 37%"}, {"frequency_cm-1": 101, "symmetry": "A1 (∥ c)", "relative_intensity": 5, "raman_active": true, "kinetic_energy": "Hg 57%, Te 39%", "motion": "stretches Hg–Te"}, {"frequency_cm-1": 117, "symmetry": "A2", "relative_intensity": null, "raman_active": true, "kinetic_energy": "Te 72%, Hg 28%", "motion": "stretches Hg–Te"}, {"frequency_cm-1": 117, "symmetry": "A1 (∥ c)", "relative_intensity": 0, "raman_active": true, "kinetic_energy": "Te 91%", "motion": "stretches Hg–Te"}, {"frequency_cm-1": 117, "symmetry": "B2 (∥ b)", "relative_intensity": 67, "raman_active": true, "kinetic_energy": "Te 76%, Hg 24%", "motion": "stretches Hg–Te"}, {"frequency_cm-1": 119, "symmetry": "B1 (∥ a)", "relative_intensity": 38, "raman_active": true, "kinetic_energy": "Te 83%, Hg 16%", "motion": "stretches Hg–Te"}, {"frequency_cm-1": 120, "symmetry": "B1 (∥ a)", "relative_intensity": 31, "raman_active": true, "kinetic_energy": "Te 87%", "motion": "stretches Hg–Te"}, {"frequency_cm-1": 121, "symmetry": "A2", "relative_intensity": null, "raman_active": true, "kinetic_energy": "Te 75%, Hg 25%", "motion": "stretches Hg–Te"}, {"frequency_cm-1": 122, "symmetry": "A1 (∥ c)", "relative_intensity": 5, "raman_active": true, "kinetic_energy": "Te 90%", "motion": "stretches Hg–Te"}, {"frequency_cm-1": 123, "symmetry": "B2 (∥ b)", "relative_intensity": 2, "raman_active": true, "kinetic_energy": "Te 80%, Hg 20%", "motion": "stretches Hg–Te"}, {"frequency_cm-1": 125, "symmetry": "A1 (∥ c)", "relative_intensity": 7, "raman_active": true, "kinetic_energy": "Te 87%", "motion": "stretches Hg–Te"}, {"frequency_cm-1": 126, "symmetry": "A1 (∥ c)", "relative_intensity": 52, "raman_active": true, "kinetic_energy": "Te 80%, Hg 18%", "motion": "stretches Hg–Te"}, {"frequency_cm-1": 129, "symmetry": "A2", "relative_intensity": null, "raman_active": true, "kinetic_energy": "Te 79%, Hg 21%", "motion": "stretches Hg–Te"}, {"frequency_cm-1": 130, "symmetry": "B1 (∥ a)", "relative_intensity": 0, "raman_active": true, "kinetic_energy": "Te 78%, Hg 22%", "motion": "stretches Hg–Te"}, {"frequency_cm-1": 132, "symmetry": "B2 (∥ b)", "relative_intensity": 14, "raman_active": true, "kinetic_energy": "Te 79%, Hg 20%", "motion": "stretches Hg–Te"}, {"frequency_cm-1": 132, "symmetry": "B2 (∥ b)", "relative_intensity": 0, "raman_active": true, "kinetic_energy": "Te 82%, Hg 18%", "motion": "stretches Hg–Te"}, {"frequency_cm-1": 137, "symmetry": "B2 (∥ b)", "relative_intensity": 0, "raman_active": true, "kinetic_energy": "Te 90%", "motion": "stretches Hg–Te"}, {"frequency_cm-1": 139, "symmetry": "B1 (∥ a)", "relative_intensity": 1, "raman_active": true, "kinetic_energy": "Te 81%, Hg 18%", "motion": "stretches Hg–Te"}, {"frequency_cm-1": 140, "symmetry": "A1 (∥ c)", "relative_intensity": 1, "raman_active": true, "kinetic_energy": "Te 82%, Hg 17%", "motion": "stretches Hg–Te"}, {"frequency_cm-1": 140, "symmetry": "A2", "relative_intensity": null, "raman_active": true, "kinetic_energy": "Te 82%, Hg 18%", "motion": "stretches Hg–Te"}, {"frequency_cm-1": 245, "symmetry": "A1 (∥ c)", "relative_intensity": 100, "raman_active": true, "kinetic_energy": "Mg 86%", "motion": "stretches Mg–Te"}, {"frequency_cm-1": 246, "symmetry": "B1 (∥ a)", "relative_intensity": 88, "raman_active": true, "kinetic_energy": "Mg 87%", "motion": "stretches Mg–Te"}, {"frequency_cm-1": 248, "symmetry": "A1 (∥ c)", "relative_intensity": 5, "raman_active": true, "kinetic_energy": "Mg 87%", "motion": "stretches Mg–Te"}, {"frequency_cm-1": 248, "symmetry": "A2", "relative_intensity": null, "raman_active": true, "kinetic_energy": "Mg 88%", "motion": "stretches Mg–Te"}, {"frequency_cm-1": 250, "symmetry": "B2 (∥ b)", "relative_intensity": 16, "raman_active": true, "kinetic_energy": "Mg 88%", "motion": "stretches Mg–Te"}, {"frequency_cm-1": 252, "symmetry": "B2 (∥ b)", "relative_intensity": 81, "raman_active": true, "kinetic_energy": "Mg 87%", "motion": "stretches Mg–Te"}]}, "ground_state": {"method": "r²SCAN+rVV10", "program": "dft", "energy_above_hull_meV_per_atom": 18, "magnetic_order": "none"}, "notes_on_the_results": {"notes": ["The second strongest line, at 246 cm⁻¹, is 88% as strong as the strongest, so a small error could make them change places.", "The Born charges, as means over directions and each element's atoms, are 1.92 for Mg, 2.71 for Hg and −2.51 for Te.", "The lowest vibration at Γ, at 16 cm⁻¹, is too near zero to tell whether the crystal would distort.", "Spin–orbit coupling more than halves the gap in r²SCAN+rVV10, so these values, which leave it out, may be far off.", "The remaining notes are on the crystal's structure and ground state.", "In r²SCAN+rVV10, a gap as narrow as this crystal's is often half the real one, or less."]}, "run_times": {"this_property": ["r²SCAN+rVV10 finite-difference Γ-point phonons with their ground state (16 atoms, 72 k-points): 14 min on 16 vCPUs (Intel Xeon).", "r²SCAN DFPT permittivity and Born charges with their ground state (16 atoms, 72 k-points, further k-points of its own for the field's response): 2.7 min on 16 vCPUs (AMD EPYC).", "Together these used 4.5 vCPU-hours."]}}